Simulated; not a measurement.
{"step": "MoO(OH)Cl2* → MoO2Cl2* + H*", "face": "tetragonal MoSi₂(110)", "about": "Part of a network of reactions for the thermal atomic layer deposition of MoSi2 on itself. The slab was cut from the crystal at rev-vdW-DF2's lattice (a = 3.215, c = 7.867 Å), and is 6.8 Å thick, with its lowest 50% of atoms held and Mo and Si outermost. In rev-vdW-DF2 its surface energy is 8% above that of the lowest face that was tried, (112), at chemical potentials midway between those of the film's equilibria with its two neighbouring solids. In rev-vdW-DF2's tests of this slab with Cl, CO and an adatom, a finer k-mesh than the energies' moved an energy of adsorption by up to 0.005 eV (0.2%), a wider cell (where the site was the same) by 0.007 eV (0.3%), and more held layers by 0.04 eV (2.1%), where the percentages are of those energies' mean size. The film is taken to be this form of the crystal, though it may grow in another, or be amorphous.", "method": "Plane-wave PAW DFT in our DFT code. rev-vdW-DF2 made the structures and vibrations, from starts that learned potentials proposed, and r²SCAN+rVV10, optB88-vdW and RPBE are single points on those structures. optB88-vdW is close kin to rev-vdW-DF2, so their agreement shows little, and RPBE has no dispersion, so it binds large fragments too weakly. A star marks what is adsorbed. Each fragment is alone in its cell on a clean face, where a film that grows is crowded and rough. Energies are electronic, with no zero-point energy unless they say so. The slab is Mo28Si56, with its lowest 42 atoms held, in a cell of 1.25 nm² by 22.5 Å, with a dipole correction. Its k-mesh is 2×2 shifted for structures and 3×3 for energies, which are extrapolated from a Gaussian smearing of 0.2 eV. Each energy had a search for lower electronic states. rev-vdW-DF2's also tested for a magnet, and the other methods have spin only where it found one. Wavenumbers are with the slab held still, so by the reduced mass the stretch of a bond to one of its atoms is too low, by up to about half where that atom is much the lighter. Reactants and products are each at their lowest found, and apart, from runs that aren't among those timed here. For a metal complex that any cycle doses, a whole silane, H2, O2, O3 and N2O, that is only among the forms in which it lands from the gas. Atoms count as bonded within 1.22 times the sum of their covalent radii plus 0.1 Å, and hollows of different stacking aren't told apart.", "search": "The learned potential PET-MAD began 18 scans and 40 guesses with the bonds half made, and refined the lowest, which it also tried at 24 other places. Another learned potential climbed from 32 copies of the lowest tops. DFT tried 1 of the lowest paths, and a lower one may exist. Moves between sites and conformers are taken to be faster than the step. One calculator jumped between all these structures, which is the likely cause of any warning on its trajectory's energy.", "known_errors": ["Against 15 barriers of small molecules on Ru, Rh, Ir and NiAl, derived from measurements (three are those of functionals that match molecular beams, one of them RPBE), the mean absolute error was 0.41 eV (46% of the mean size) in rev-vdW-DF2, 0.50 (55%) in r²SCAN+rVV10, 0.35 (39%) in optB88-vdW and 0.16 (18%) in RPBE. On average rev-vdW-DF2 put the 7 from the gas 0.56 eV (77%) too low, the 5 splittings on the surface 0.29 eV (31%) too low and the 3 recombinations 0.28 eV (22%) too high. In rev-vdW-DF2, 29 differences between them of over 0.2 eV (0.87 on average) were 58% off, and 86% had the right sign. So rev-vdW-DF2 missed our pass mark (0.2 eV and 25%, with differences under 50% off and 85% right in sign). RPBE met it. Trends between faces are barely tested. No measured case had a halogen, a precursor or a large ligand, or was on Mo or a silicide.", "In all 26 whole reactions that were checked against tabulated enthalpies (of metal halides, carbonyls and RuO₄), all four methods put the way from the gaseous precursor to the film too far uphill, by a mean 1.6 to 1.9 eV a molecule (47% to 57% of the mean size). Their spread doesn't show this error, and how it's shared among the steps is unknown.", "A random 162 steps were searched again on PET-MAD alone, about three times as hard and from another seed. In rev-vdW-DF2 its top was over 0.1 eV lower (about 14% of a typical barrier) in 24, and that much higher in 11. Only 10 of the lower ones were converged saddles that lead to the products, and those were at most 0.5 eV lower.", "As a test of the program alone, VASP made r²SCAN+rVV10 single points on the same structures for 1099 steps of smaller fragments without spin. Its barriers differed from our DFT code's by a mean 0.004 eV (0.6% of their mean size), and by at most 0.03."], "outcome": "The top is a saddle that was converged on DFT's forces, with a negative curvature along its mode. DFT relaxations from its two sides gave the structures before and after it. Those could stop at 0.05 eV/Å, so either may be a shelf and no true minimum.", "top_above_the_reactants_eV": {"rev-vdW-DF2": 0.82, "r²SCAN+rVV10": 1.01, "optB88-vdW": 0.86, "RPBE": 0.82, "range": "0.19 eV, 22% of their mean size (0.19 eV without RPBE)"}, "reaction_energy_eV": {"rev-vdW-DF2": -0.04, "r²SCAN+rVV10": 0.01, "optB88-vdW": -0.11, "RPBE": 0.0, "range": "0.12 eV, of values near zero (0.12 eV without RPBE)", "signs": "too near zero to tell"}, "rates": {"about": "By transition-state theory, at kT/h over the highest in free energy of the top and the two sides, with no tunnelling, diffusion or count of equivalent paths. Where two fragments meet, a constant is per site, and is to be multiplied by both coverages. The adsorbate's atoms vibrate harmonically on a rigid slab, with imaginary modes and those under 50 cm⁻¹ raised to that, which understates the entropy of what is loosely bound.", "°C": [200, 300, 400], "forward": {"rev-vdW-DF2_zero_point_change_to_the_top_eV": -0.19, "rev-vdW-DF2_prefactor_over_the_top_at_300_°C_per_s": "5.2e+12", "log10_rate_constant_per_s": {"rev-vdW-DF2": [5.9, 7.2, 8.0], "r²SCAN+rVV10": [3.9, 5.5, 6.6], "optB88-vdW": [5.5, 6.8, 7.7], "RPBE": [6.0, 7.2, 8.1], "range": [2.1, 1.7, 1.5], "range_without_RPBE": [2.0, 1.7, 1.4]}}, "backward": {"rev-vdW-DF2_zero_point_change_to_the_top_eV": -0.06, "rev-vdW-DF2_prefactor_over_the_top_at_300_°C_per_s": "9.6e+12", "log10_rate_constant_per_s": {"rev-vdW-DF2": [4.5, 6.0, 7.1], "r²SCAN+rVV10": [3.0, 4.8, 6.0], "optB88-vdW": [3.3, 5.0, 6.2], "RPBE": [4.9, 6.3, 7.4], "range": [1.9, 1.5, 1.4], "range_without_RPBE": [1.5, 1.2, 1.1]}}}, "in_rev-vdW-DF2": {"apart": {"MoO(OH)Cl2*": "Mo to 2 Mo and 2 Si; Cl to 1 Mo (×2); O to 1 Mo (×2)", "MoO2Cl2*": "Mo to 2 Mo and 2 Si; Cl to 1 Mo (×2); O to 1 Si; O to 1 Mo", "H*": "H to 1 Mo"}, "along_the_path": {"before": {"eV_against_the_top_on_the_structures_mesh": -0.77, "parting_O4–H5_Å": 0.98, "bonded": "Mo to 2 Mo and 2 Si; Cl to 1 Mo (×2); O to 1 Mo"}, "top": {"eV_against_the_top_on_the_structures_mesh": 0.0, "parting_O4–H5_Å": 1.47, "bonded": "Mo to 2 Mo and 2 Si; Cl to 1 Mo (×2); H to 1 Mo; O to 1 Mo"}, "after": {"eV_against_the_top_on_the_structures_mesh": -0.45, "parting_O4–H5_Å": 2.82, "bonded": "Mo to 2 Mo and 2 Si; Cl to 1 Mo (×2); H to 1 Mo; O to 1 Mo"}}, "at_the_top": {"bonds_to_the_slab_Å": {"Mo1–Si(s)": [2.49, 2.58], "Mo1–Mo(s)": [2.85, 3.14], "Cl2–Mo(s)": [2.5], "Cl3–Mo(s)": [2.72], "H5–Mo(s)": [1.94], "O6–Mo(s)": [2.0]}, "own_bonds_Å": {"Mo1–Cl2": 2.5, "Mo1–Cl3": 2.74, "Mo1–O4": 1.78, "Mo1–O6": 1.86}, "bader_charge_e": -1.42, "bader_charges_e": {"Mo1": 1.48, "Cl2": -0.56, "Cl3": -0.59, "O4": -0.82, "H5": 0.01, "O6": -0.94}, "work_function_eV": {"clean": 4.45, "with_it": 5.15}, "d_band_centre_of_the_bonded_atoms_when_clean_eV": -0.11, "largest_move_of_a_slab_atom_Å": 0.18, "wavenumbers_cm-1": "1054i 76 97 101 121 148 183 192 208 218 270 293 353 435 494 645 753 841", "structure_Å": "Mo1 0.00 0.00 2.02; Cl2 0.81 2.32 2.49; Cl3 2.68 -0.44 2.35; O4 -1.65 0.49 2.50; H5 -2.69 0.85 1.52; O6 -0.11 -1.86 2.04; Si(s) 1.42 -0.06 -0.12; Si(s) -1.27 0.43 -0.08; Mo(s) -0.32 -2.05 0.06; Mo(s) 0.50 2.35 0.01; Mo(s) 3.90 -0.60 -0.07; Mo(s) -3.76 0.87 -0.09"}}, "run_times": ["a search for a fragment's poses with the learned potential PET-MAD (90 atoms): 996 s on 16 vCPUs (Intel Xeon).", "a search for a step's saddles with the learned potential PET-MAD (90 atoms): 746 s on 16 vCPUs (AMD EPYC).", "rev-vdW-DF2 search for a saddle and its ends in our DFT code, with the learned potential PET-MAD choosing the steps (90 atoms): 439 s on 16 vCPUs (AMD EPYC).", "rev-vdW-DF2 relaxation of a slab in our DFT code (84 atoms): 23 s on 16 vCPUs (AMD EPYC).", "rev-vdW-DF2 single point on a slab in our DFT code, with a search for lower electronic states, 3 runs (84 to 90 atoms): 35 to 324 s each on 16 vCPUs (AMD EPYC, Intel Xeon).", "r²SCAN+rVV10 single point on a slab in our DFT code, with a search for lower electronic states, 2 runs (84 to 90 atoms): 104 to 251 s each on 16 vCPUs (AMD EPYC, Intel Xeon).", "optB88-vdW single point on a slab in our DFT code, with a search for lower electronic states, 2 runs (84 to 90 atoms): 51 to 63 s each on 16 vCPUs (AMD EPYC, Intel Xeon).", "RPBE single point on a slab in our DFT code, with a search for lower electronic states, 2 runs (84 to 90 atoms): 35 to 101 s each on 16 vCPUs (AMD EPYC, Intel Xeon).", "searches for saddles and their ends with a learned potential, and not DFT (90 atoms): 16 s on one shared H100.", "rev-vdW-DF2 force constants of an adsorbate by finite differences in our DFT code (90 atoms): 371 s on 16 vCPUs (AMD EPYC)."]}